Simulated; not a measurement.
{"formula": "Mg4Au2Zn", "space_group": "R-3m", "property": "Bader charges", "method": {"name": "r²SCAN, with Bader's analysis of the density", "program": "our DFT code", "known_error": "In our tests on over 100 crystals, our DFT code's and VASP's mean charges of an element differed by 0.01 e in the median, and by about 0.3 e at most, in perchlorates, where our DFT code's match a calculation with all the electrons."}, "notes": ["A Bader charge is not an oxidation state: in a salt it's usually smaller, and in an alloy it also counts how the atoms share the space.", "Our own script averages the atoms' charges, and gives any maximum of the density on a bond between two like atoms of a non-metal or metalloid to those atoms.", "Electrons between the atoms, as in an electride, count as an atom's unless the density has a maximum there.", "The values leave out spin–orbit coupling."], "values": {"mean_charges_e": {"Mg": 1.55, "Au": -2.72, "Zn": -0.75}, "mean_basin_volumes_Å3": {"Mg": 6.7, "Au": 42.1, "Zn": 21.7}}, "structure": {"cell": {"a": 4.569, "c": 22.049}, "sites": [["Mg", "6c", 0, 0, 0.1286], ["Mg", "6c", 0, 0, 0.3805], ["Au", "6c", 0, 0, 0.253], ["Zn", "3a", 0, 0, 0]], "relaxed_in": "r²SCAN", "starting_structure": "a calculated one from the Alexandria database"}, "ground_state": {"method": "r²SCAN", "program": "our DFT code", "energy_above_hull_meV_per_atom": 25, "magnetic_order": "none"}, "run_times": {"this_property": ["Our DFT code, r²SCAN single point with Bader charges (7 atoms, 864 k-points): 18 s on 4 vCPUs (AMD EPYC)."]}}